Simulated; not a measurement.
{"formula": "Hf2Mn3Fe", "space_group": "R-3m", "property": "relaxed structure and formation energy", "method": {"name": "r²SCAN", "program": "dft", "known_error": "On magnetic metals in our tests, it missed measured formation enthalpies by 0.08 eV per atom and volumes by 2% on average. Its competing phases and elements may have used any of our builds. Put on one zero, their energies agreed within 0.13 meV per atom in nine of ten, but about one magnetic run in fifty ended in another state."}, "notes": ["A learned potential took the relaxation's first steps, and DFT finished it. No distortion of lower symmetry was looked for, except any that an order of spins or orbitals brings, so the crystal may be unstable against one.", "The values with spin–orbit coupling rest on a further run, with no atom moved and the spins started along c. All the others leave it out.", "The hull is built from a list of measured and predicted phases of these elements, in the same method. Most of those were relaxed by a learned potential and then loosely by DFT, which in a few left the potential's cell as it was.", "In our tests the cohesive energies of 22 transition metals missed by 0.4 eV per atom on average, and a compound carries its elements' errors in proportion.", "The states at the Fermi level are averaged over about 0.1 eV.", "Our list of phases has no other structure of this formula, so none was compared.", "r²SCAN puts the magnetic metals Cr, Fe and Co too low in energy beside many of their compounds, so one that has been made can seem unstable, most of all where that element is among its competing phases. In our tests, the formation energies of CoSb, Co₂P, Zr₂Co, HfCo₂, FeGe, FeSi and Cr₃Si lay about 0.1 to 0.2 eV per atom above measured ones, but those of Pt's alloys with Cr or Fe (CrPt₃, FePt, FePt₃ and Fe₃Pt) lay about as far below.", "A non-collinear magnetic order, of which none was calculated, may be lower.", "r²SCAN can give a metal moments that are too large, or that the real one lacks, and can choose the wrong order."], "caution": "Some of these results are doubtful; see the notes after them.", "structure": {"cell": {"a": 5.05, "c": 12.414}, "sites": [["Hf", "6c", 0, 0, 0.3742], ["Mn", "9d", 0.5, 0, 0.5], ["Fe", "3a", 0, 0, 0]], "relaxed_in": "r²SCAN", "before_relaxation": {"source": "a calculated one from the Alexandria database", "space_group": "R-3m", "cell": {"a": 4.896, "c": 12.215}, "sites": [["Hf", "6c", 0, 0, 0.376], ["Mn", "9d", 0.5, 0, 0.5], ["Fe", "3a", 0, 0, 0]]}}, "values": {"formation_energy_eV_per_atom": -0.136, "energy_above_hull_meV_per_atom": 72, "cohesive_energy_eV_per_atom": 4.65, "band_gap_eV": 0.0, "states_at_fermi_level_per_eV_per_atom": 0.86, "unenhanced_sommerfeld_coefficient_mJ_per_K2_per_mol_of_atoms": 2.02, "density_g_per_cm3": 10.49, "volume_Å3_per_atom": 15.24, "magnetic_order": "antiferromagnetic", "kind_of_order_is_decided_in_this_method": true, "net_moment_μB_per_formula_unit": 0.0, "formation_energy_with_spin_orbit_eV_per_atom": -0.141, "band_gap_with_spin_orbit_eV": 0.0, "states_at_fermi_level_with_spin_orbit_per_eV_per_atom": 0.86, "dimensions_of_bonding": 3, "is_polar": false, "nearest_neighbours_Å": {"Mn–Fe": 2.53, "Mn–Mn": 2.53, "Hf–Fe": 2.96}, "neighbours": {"Hf": "3 Fe at 2.96 Å, 9 Mn (3 at 2.96 and 6 at 2.97 Å) and 4 Hf (3 at 3.09 and 1 at 3.12 Å)", "Mn": "4 Mn at 2.53 Å, 2 Fe at 2.53 Å and 6 Hf (2 at 2.96 and 4 at 2.97 Å) [icosahedron]", "Fe": "6 Mn at 2.53 Å and 6 Hf at 2.96 Å [icosahedron]"}, "lowest_mixture_of_other_formulas": [{"formula": "HfMn2", "space_group": "P6_3/mmc", "share_of_atoms": 0.75, "formation_energy_eV_per_atom": -0.192, "structure_is_from": "the Materials Project"}, {"formula": "HfFe2", "space_group": "Fd-3m", "share_of_atoms": 0.25, "formation_energy_eV_per_atom": -0.256, "structure_is_from": "the Materials Project"}], "energy_above_that_mixture_meV_per_atom": 72}, "notes_on_the_results": {"notes": ["The formation energy is relative to hcp Hf, antiferromagnetic δ-Mn (lower in r²SCAN than its usual form) and ferromagnetic bcc Fe.", "In its magnetic order, a distortion strains the crystal by up to 1.1% and shifts atoms by up to 0.09 Å, which is averaged out in the structure that is given."]}, "run_times": {"relaxation_and_ground_state": ["The learned potential PET-OMat, first guess at the structure, which DFT may not use (6 atoms): 8 s on 4 vCPUs (AMD EPYC).", "r²SCAN single point, 8 runs (6 atoms, spin-polarised): from 21 s (5×5×5 k-mesh) to 2.1 min (7×7×7 k-mesh, light settings) on 4 vCPUs (AMD EPYC), summing to 5.8 min.", "r²SCAN relaxation, 8 runs (spin-polarised): from 13 s (6 atoms, 448 k-points, 7 steps) to 48 s (12 atoms, 216 k-points, 7 steps) on 16 vCPUs (AMD EPYC), summing to 4.0 min.", "r²SCAN single point, 17 runs: from 7 s (6 atoms, 7×7×7 k-mesh, light settings) to 44 s (12 atoms, 196 k-points, spin-polarised, light settings) on 4 vCPUs (AMD EPYC), summing to 7.0 min.", "r²SCAN single point, 12 runs (spin-polarised): from 12 s (12 atoms, 200 k-points, light settings) to 50 s (12 atoms, 512 k-points) on 16 vCPUs (AMD EPYC), summing to 4.5 min.", "r²SCAN single point with band energies (12 atoms, 512 k-points, bands at 338 k-points, spin-polarised): 2.2 min on 16 vCPUs (AMD EPYC).", "r²SCAN single point with density of states (12 atoms, 96 k-points, 768-point k-mesh for the density of states, spin-polarised): 32 s on 16 vCPUs (AMD EPYC).", "r²SCAN+SOC single point with density of states (12 atoms, 96 k-points, 768-point k-mesh for the density of states): 2.0 min on 16 vCPUs (AMD EPYC).", "Together these used 4.4 vCPU-hours."]}}